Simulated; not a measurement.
{"formula": "ZrMn4Ge6", "space_group": "Fmm2", "property": "band gap", "method": {"name": "HSE06, without phonons or spin–orbit coupling", "program": "dft", "known_error": "In our tests HSE06 closed several narrow gaps, of up to 0.3 eV, and an optical one of 0.75 eV. A zero can also be false where the real crystal has a lower symmetry."}, "notes": ["The remaining notes are on the crystal's structure and ground state.", "r²SCAN can give a metal moments that are too large, or that the real one lacks, and can choose the wrong order."], "values": {"band_gap_eV": 0.0}, "structure": {"cell": {"a": 8.876, "b": 8.989, "c": 8.814}, "sites": [["Zr", "4a", 0, 0, 0], ["Mn", "8c", 0, 0.1696, 0.4593], ["Mn", "8d", 0.167, 0, 0.6087], ["Ge", "8b", 0.25, 0.25, 0.0225], ["Ge", "8c", 0, 0.1921, 0.7337], ["Ge", "8d", 0.1728, 0, 0.3177]], "relaxed_in": "r²SCAN", "starting_structure": "a guess, made by putting other elements into a known structure and scaling its cell"}, "ground_state": {"method": "r²SCAN", "program": "dft", "energy_above_hull_meV_per_atom": 248, "band_gap_eV": 0.0, "magnetic_order": "antiferromagnetic"}, "notes_on_the_results": {"notes": ["The remaining notes are on the crystal's structure and ground state.", "The crystal's relaxation began in space group I-42m with 11 atoms in the primitive cell, and didn't keep that symmetry."]}, "run_times": {"this_property": ["HSE06 single point with band energies (22 atoms, 54 k-points, bands at 13 k-points, spin-polarised): 2.2 min on 32 vCPUs (AMD EPYC).", "HSE06 single point (22 atoms, 54 k-points, spin-polarised): 1.9 min on 16 vCPUs (AMD EPYC).", "Together these used 1.7 vCPU-hours."]}}